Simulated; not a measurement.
{"formula": "C14H20O3", "space_group": "P-1", "property": "refractive index and optical absorption", "method": {"name": "r²SCAN+rVV10 by independent particles, moved to HSE06's gap, without excitons, local fields, phonons or spin–orbit coupling", "program": "dft", "known_error": "In our tests on three crystals of molecules or rare-gas atoms the refractive index was 6 to 9% too high, partly because their relaxed cells are denser than the measured ones."}, "notes": ["Local fields, which are strong in a molecule or a molecular ion, would lower the index most along its bonds, and can halve the birefringence, though they hardly changed a carbonate's.", "The onsets rest on HSE06's gap, which is too narrow in such crystals, and leave out excitons, which lower a real edge and so take back much of that error, or reverse it. In our two tests, that gap lay 0.3 and 0.4 eV above the measured edge of absorption.", "Coordinates of k are in the reciprocal axes of the conventional cell.", "The remaining notes are on the crystal's structure and ground state.", "In a crystal of molecules, the gap in r²SCAN+rVV10 was typically 35 to 45% narrower than by G₀W₀ in our tests."], "caution": "Some of these results are doubtful; see the notes after them.", "structure": {"cell": {"a": 7.052, "b": 10.132, "c": 9.792, "alpha": 108.56, "beta": 106.35, "gamma": 102.72}, "sites": [["C", "2i", -0.0136, 0.0499, 0.2687], ["C", "2i", 0.0943, 0.4514, 0.6992], ["C", "2i", 0.0975, 0.6623, 0.3191], ["C", "2i", 0.2201, 0.1333, 0.3658], ["C", "2i", 0.2299, 0.3746, 0.6238], ["C", "2i", 0.2422, 0.5607, 0.864], ["C", "2i", 0.2602, 0.7241, 0.921], ["C", "2i", 0.2739, 0.14, 0.5308], ["C", "2i", 0.2782, 0.2934, 0.383], ["C", "2i", 0.3494, 0.0572, 0.2889], ["C", "2i", 0.3817, 0.2897, 0.0104], ["C", "2i", 0.4529, 0.4696, 0.733], ["C", "2i", 0.4567, 0.5704, 0.8613], ["C", "2i", 0.4846, 0.8017, 0.0467], ["H", "2i", 0.0514, 0.9552, 0.8496], ["H", "2i", 0.0567, 0.0631, 0.7385], ["H", "2i", 0.1097, 0.8954, 0.6808], ["H", "2i", 0.0375, 0.5109, 0.6295], ["H", "2i", 0.1412, 0.7471, 0.9671], ["H", "2i", 0.1964, 0.7403, 0.4419], ["H", "2i", 0.2155, 0.52, 0.9507], ["H", "2i", 0.2173, 0.0298, 0.5292], ["H", "2i", 0.246, 0.7588, 0.8244], ["H", "2i", 0.222, 0.2992, 0.2699], ["H", "2i", 0.3104, 0.9423, 0.2763], ["H", "2i", 0.2759, 0.2336, 0.0531], ["H", "2i", 0.3165, 0.0556, 0.1721], ["H", "2i", 0.2827, 0.3088, 0.9157], ["H", "2i", 0.4449, 0.1875, 0.5962], ["H", "2i", 0.4498, 0.3483, 0.4362], ["H", "2i", 0.4123, 0.5406, 0.2956], ["H", "2i", 0.4813, 0.7974, 0.156], ["H", "2i", 0.5183, 0.1136, 0.3557], ["H", "2i", 0.4512, 0.082, 0.9317], ["O", "2i", 0.1724, 0.2259, 0.6114], ["O", "2i", 0.1811, 0.3746, 0.4727], ["O", "2i", 0.1498, 0.6724, 0.2143]], "relaxed_in": "r²SCAN+rVV10", "starting_structure": "a measured one from the Crystallography Open Database"}, "values": {"refractive_index_at_long_wavelengths": 1.62, "electronic_permittivity": 2.62, "refractive_index_at_589_nm": 1.64, "refractive_index_at_589_nm_by_polarisation": {"at 33° from b": 1.59, "at 42° from a": 1.62, "at 37° from c": 1.7}, "birefringence_at_long_wavelengths": 0.106, "birefringence_at_589_nm": 0.116, "abbe_number": 55, "onset_of_direct_absorption_at_1_per_μm_eV": 5.18, "onset_above_band_gap_eV": 0.05, "onset_of_direct_absorption_at_10_per_μm_eV": 6.1, "direct_absorption_at_589_nm_per_μm": 0, "efficiency_of_an_ideal_solar_cell_0.5_μm_thick_by_direct_absorption_percent": 0.0}, "ground_state": {"method": "r²SCAN+rVV10", "program": "dft", "energy_above_hull_meV_per_atom": 174, "magnetic_order": "none"}, "notes_on_the_results": {"notes": ["Every transition is moved up by 1.17 eV, which makes the least direct gap 5.13 eV, as in HSE06. That is also its band gap.", "The transition across r²SCAN+rVV10's least direct gap, at the zone-boundary point k = (0, 0.5, −0.5), is weak: its Kane energy 2|p|²/m is 0.03 eV, as a mean over polarisations. That is summed over the 2 transitions within about 0.03 eV of the lowest. The first transition at that point whose mean Kane energy is 1 eV or more lies 1.15 eV higher.", "Some polarisation reaches 1 per μm at 5.15 eV, but from 5.57 to 5.76 eV none does, and only at 6.05 eV do they all. The first polarisation lies at 17° from b and the last at 13° from a, 77° apart. In between, the strongest absorption falls back to 0.20 per μm, at 5.46 eV.", "Up to 12 eV, the mean ε₂, smoothed by 0.1 eV, has 5 peaks, of which the lowest in energy and the most prominent are 0.16 at 5.3 eV, 1.3 at 6.2 eV, 0.77 at 7.1 eV and 1.3 at 8.7 eV.", "A weaker band lies below the main absorption, and the onset at 1 per μm may be either's.", "The remaining notes are on the crystal's structure and ground state.", "The crystal's relaxation moved far from the starting structure.", "Its volume ends 13% smaller and its cell's a ends 8% shorter than in the measured structure from which it began. The calculation leaves out thermal and zero-point expansion."]}, "run_times": {"this_property": ["HSE06 single point with band energies (74 atoms, 12 k-points, bands at 6 k-points): 35 s on 32 vCPUs (Intel Xeon).", "r²SCAN+rVV10 single point with independent-particle optics (74 atoms, 36 k-points, 253 bands, k·p interpolation between the k-points): 51 s on 16 vCPUs (Intel Xeon).", "r²SCAN+rVV10 single point with independent-particle optics (74 atoms, 36 k-points, 1 k-point for the optics, 105 empty bands): 24 s on 16 vCPUs (AMD EPYC).", "Together these used 39 vCPU-minutes."]}}